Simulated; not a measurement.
{"title": "GaCl₃(g) + H* → GaCl₂* + HCl(g), at a surface Ge atom next to Si on H-covered Si(001)-2×1", "sort": "exchange with a surface group", "process": "epitaxy on Si from the vapour, or its doping, pretreatment or contamination", "equation": "GaCl₃(g) + H* → GaCl₂* + HCl(g)", "surface": "H-covered Si(001)-2×1: rows of dimers, eight to a cell. Each dangling bond bears H. The site is the two atoms of one dimer (Ge and Si), which each bear H. The step takes place at the first of those two atoms. In the equation, * marks a group on the surface.", "molecules": ["gallium trichloride"], "series": [{"series": "exchange with a surface group, as the reaction changes (crystal: Si; face: (001)-2×1; cover of the other sites: H; at a surface Ge atom next to Si)", "what_changes": "the reaction", "here": "GaCl₃(g) + H* → GaCl₂* + HCl(g)"}, {"series": "exchange with a surface group, as the site's atoms change (reaction: GaCl₃(g) + H* → GaCl₂* + HCl(g); crystal: Si; face: (001)-2×1; cover of the other sites: H)", "what_changes": "the site's atoms", "here": "at a surface Ge atom next to Si"}], "method": {"slab": "The slab has 7 atomic layers, and was built at the bulk's r²SCAN+rVV10 lattice constants. Its lowest two layers are held, as is the underside's ending of H. The top's reconstruction and cover were chosen, and weren't tested against others. For this record DFT relaxed all but the 64 held atoms of the slab's 160 (GeSi₁₁₁H₄₈), in a periodic cell of 15.37 by 15.37 Å at 90° (2.36 nm²) that is 25 Å high.", "dft": "Plane-wave PAW DFT in our DFT code, with a cutoff of 510 eV (around which the plane waves fade out), the single k-point (0.25, 0.25), Gaussian smearing of 0.02 eV and a dipole correction. Each gas is one molecule in a box, at the same cutoff. Structures were converged on r²SCAN+rVV10's own forces, to 0.03 eV/Å unless a doubt says otherwise, by our optimiser, in which a learned potential only chooses the next point. Each energy is then a single point with a search for lower electronic states, magnetic ones included. The values in HSE06-D3(BJ), rev-vdW-DF2, RPBE and ωB97M-V are such single points on r²SCAN+rVV10's structures, and not those methods' own minima or saddles. RPBE has no dispersion term, so can put a state that dispersion binds, as it does a large adsorbed molecule, far too high.", "search": "Paths were searched with the potential PET-MAD (PET-MAD-S 1.6, learned from r²SCAN without spin), with D3(BJ) added. From 1 choice of reacting atoms it relaxed 102 poses with the bonds half made, tried to climb from 8 of them to saddles, and drove the bonds from 10 other starts, and found 18 paths, repeats included. 2 of the lowest paths were then tried in DFT. The record gives one that runs downhill from the gas if there is one, and otherwise the lowest, preferring those without side reactions. Each saddle has a negative curvature in DFT, and was followed down on both sides. A lower path, or another reaction altogether, may exist. Any barrier between the gas and the path's start wasn't searched for in DFT.", "clusters": "A value “on a cluster” is the slab's in ωB97M-V, plus the named method's less ωB97M-V's on H10Cl3GaGeSi3, which is cut from each structure around the reacting atoms, with H on its 8 cut bonds. A gas is its own cluster. Those runs are our DFT code's, all-electron and scalar-relativistic, with the functionals in x2c-TZVPPall with added diffuse functions, and with no counterpoise correction. CCSD(T) is on restricted Hartree–Fock orbitals, with a frozen core and frozen natural orbitals, in x2c-TZVPPall, and MP2 adds the step to x2c-QZVPPall with diffuse functions, without extrapolating. Whatever the cluster leaves out, such as most of a molecule's binding by dispersion, stays the hybrid's. As a test of the cut, the change from r²SCAN+rVV10 to ωB97M-V in the barrier differs by 0.01 eV between cluster and slab, or 1% of that value.", "zero_point_terms": "They are harmonic, from the vibrations of 10 atoms at and around the reacting bonds, with all the others held. Each is for r²SCAN+rVV10's own states, and needn't suit a method whose value is between others.", "warnings": "The optimiser's points go through the program's interface for dynamics, which can warn of a trajectory's energy whenever the search jumps to an unrelated structure. A real change of electronic state at a given structure shows against its single point, and is then listed as a doubt."}, "known_errors": ["This sort of step hasn't been checked against measurements. Where 17 of our saddles' energies from the gas were set against experiments, mostly for small molecules on silicon and metals, r²SCAN+rVV10 was off by 0.38 eV on average (70% of their mean size), and too low in 16. On the same structures the error was 0.30 eV (55%) in rev-vdW-DF2, 0.28 eV (51%) in RPBE.", "In 94 random steps of this kind, a second search with two to four times the tries found a path more than 0.1 eV lower, or one with no barrier, in 6, where barriers averaged 1.0 eV. Six slower ones hadn't ended, and neither search can find a mechanism that wasn't among its routes.", "On our structures, mostly of non-metals, VASP's single points repeated 133 of r²SCAN+rVV10's barriers to 0.008 eV on average (1% of their mean size), and 159 reaction energies to 0.012 eV (1%). A finer k-mesh moved such values by under 0.01 eV on average (under 1%), and by 0.17 eV at most.", "Energies are electronic ones, extrapolated to no smearing, with no zero-point, thermal or entropy terms and no spin–orbit coupling. They hold for this slab and coverage, and the slab's size wasn't varied for this case."], "reacting_bonds": {"site_and_mechanism": "the two bonds swap partners", "bonds_to_form": ["Ga161–Ge11", "Cl162–H159"], "bonds_to_break": ["Ge11–H159"], "bonds_free_to_break_or_stay": ["Ga161–Cl162"]}, "outcome": "One saddle was found on the path.", "values": [{"quantity": "barrier", "definition": "The energy of the saddle less that of the path's start.", "eV": {"r²SCAN+rVV10": 1.09, "CCSD(T) on a cluster": 1.29, "HSE06-D3(BJ)": 1.09, "rev-vdW-DF2": 1.01, "RPBE": 1.13, "ωB97M-V": 1.34}, "agreement": "The slab's 4 methods with dispersion span 0.33 eV, or 30% of r²SCAN+rVV10's value.", "zero_point_term_to_add_eV": {"r²SCAN+rVV10": -0.09}}, {"quantity": "saddle's energy from the gas", "definition": "The energy of the saddle less that of the reactants apart. It's negative where the saddle lies below the gas's level.", "eV": {"r²SCAN+rVV10": 0.37, "CCSD(T) on a cluster": 0.61, "HSE06-D3(BJ)": 0.26, "rev-vdW-DF2": 0.36, "RPBE": 1.22, "ωB97M-V": 0.64}, "agreement": "The slab's 4 methods with dispersion agree on the sign, and span 0.38 eV, or 103% of r²SCAN+rVV10's value. RPBE, without dispersion, has the same sign as r²SCAN+rVV10.", "zero_point_term_to_add_eV": {"r²SCAN+rVV10": -0.08}}, {"quantity": "reverse barrier", "definition": "The energy of the saddle less that of the path's end.", "eV": {"r²SCAN+rVV10": 0.72, "CCSD(T) on a cluster": 0.96, "HSE06-D3(BJ)": 0.82, "rev-vdW-DF2": 0.74, "RPBE": 0.78, "ωB97M-V": 0.99}, "agreement": "The slab's 4 methods with dispersion span 0.27 eV, or 38% of r²SCAN+rVV10's value.", "zero_point_term_to_add_eV": {"r²SCAN+rVV10": -0.1}}, {"quantity": "largest rise", "definition": "Each method's own largest rise from one state to a later one, between the reactants and the products, among the states that it calculated. In r²SCAN+rVV10 it's from the path's start to the saddle.", "eV": {"r²SCAN+rVV10": 1.09, "CCSD(T) on a cluster": 1.29, "HSE06-D3(BJ)": 1.09, "rev-vdW-DF2": 1.01, "RPBE": 1.22, "ωB97M-V": 1.34}, "agreement": "The slab's 4 methods with dispersion span 0.33 eV, or 30% of r²SCAN+rVV10's value.", "zero_point_term_to_add_eV": {"r²SCAN+rVV10": -0.09}}, {"quantity": "adsorption energy", "definition": "The energy of the path's start less that of the reactants apart. It's negative where the gas binds, before it reacts. Only places near the reacting sites were searched.", "eV": {"r²SCAN+rVV10": -0.72, "CCSD(T) on a cluster": -0.69, "HSE06-D3(BJ)": -0.84, "rev-vdW-DF2": -0.65, "RPBE": 0.08, "ωB97M-V": -0.7}, "agreement": "The slab's 4 methods with dispersion agree on the sign, and span 0.19 eV, or 26% of r²SCAN+rVV10's value. RPBE, without dispersion, has the opposite sign to r²SCAN+rVV10.", "zero_point_term_to_add_eV": {"r²SCAN+rVV10": 0.01}}, {"quantity": "reaction energy", "definition": "The energy of the products apart less that of the reactants apart. It's negative where the step releases energy. The surface after was relaxed from this path's end, and may not be in its lowest form.", "eV": {"r²SCAN+rVV10": 0.05, "CCSD(T) on a cluster": -0.03, "HSE06-D3(BJ)": -0.16, "rev-vdW-DF2": -0.07, "RPBE": 0.26, "ωB97M-V": 0.01}, "agreement": "The slab's 4 methods with dispersion disagree on the sign, and span 0.21 eV. RPBE, without dispersion, has the same sign as r²SCAN+rVV10.", "zero_point_term_to_add_eV": {"r²SCAN+rVV10": -0.04}}, {"quantity": "reaction energy before anything leaves", "definition": "The energy of the path's end less that of the reactants apart.", "eV": {"r²SCAN+rVV10": -0.35, "CCSD(T) on a cluster": -0.35, "HSE06-D3(BJ)": -0.56, "rev-vdW-DF2": -0.38, "RPBE": 0.44, "ωB97M-V": -0.35}, "agreement": "The slab's 4 methods with dispersion agree on the sign, and span 0.21 eV, or 60% of r²SCAN+rVV10's value. RPBE, without dispersion, has the opposite sign to r²SCAN+rVV10.", "zero_point_term_to_add_eV": {"r²SCAN+rVV10": 0.02}}, {"quantity": "desorption energy of what leaves", "definition": "The energy of the products apart less that of the path's end. It includes the surface's relaxation afterwards, and no barrier to it was searched for.", "eV": {"r²SCAN+rVV10": 0.4, "CCSD(T) on a cluster": 0.33, "HSE06-D3(BJ)": 0.39, "rev-vdW-DF2": 0.31, "RPBE": -0.17, "ωB97M-V": 0.36}, "agreement": "The slab's 4 methods with dispersion agree on the sign, and span 0.09 eV, or 23% of r²SCAN+rVV10's value. RPBE, without dispersion, has the opposite sign to r²SCAN+rVV10.", "zero_point_term_to_add_eV": {"r²SCAN+rVV10": -0.05}}], "rate_constants": {"about": "log₁₀ of rates in s⁻¹ over one saddle at one site, by harmonic transition-state theory. Each takes its method's energies, and r²SCAN+rVV10's quantum vibrations of the atoms that the zero-point terms cover, with those under 50 cm⁻¹ raised to that. The spread is that of the methods with dispersion. It isn't the whole error, since tunnelling, other paths, anharmonic motion and the other atoms' entropy are left out. None is given where a barrier is too low for the theory, or from a molecule that the method binds by under 3kT. They haven't been checked against measurements, and aren't rates of growth or etching.", "tables": [{"of": "From the gas over the saddle. It's for a free site and an ideal gas at 1 Torr, and holds while adsorbed molecules mostly desorb again. None is given where they would mostly fill the site.", "rates": [{"celsius": 400, "log10_per_second": {"r²SCAN+rVV10": -0.8, "CCSD(T) on a cluster": -2.5, "HSE06-D3(BJ)": 0.1, "rev-vdW-DF2": -0.7, "RPBE": -7.1, "ωB97M-V": -2.8}, "spread_in_decades": 2.9}, {"celsius": 600, "log10_per_second": {"r²SCAN+rVV10": 0.0, "CCSD(T) on a cluster": -1.4, "HSE06-D3(BJ)": 0.7, "rev-vdW-DF2": 0.1, "RPBE": -4.9, "ωB97M-V": -1.5}, "spread_in_decades": 2.2}, {"celsius": 800, "log10_per_second": {"r²SCAN+rVV10": 0.5, "CCSD(T) on a cluster": -0.6, "HSE06-D3(BJ)": 1.1, "rev-vdW-DF2": 0.6, "RPBE": -3.4, "ωB97M-V": -0.7}, "spread_in_decades": 1.8}, {"celsius": 1000, "log10_per_second": {"r²SCAN+rVV10": 0.9, "CCSD(T) on a cluster": 0.0, "HSE06-D3(BJ)": 1.4, "rev-vdW-DF2": 1.0, "RPBE": -2.4, "ωB97M-V": -0.1}, "spread_in_decades": 1.5}]}, {"of": "From the path's start over the saddle. The molecule can desorb instead, so this doesn't rank gases by how readily they react.", "rates": [{"celsius": 400, "log10_per_second": {"r²SCAN+rVV10": 5.4, "CCSD(T) on a cluster": 3.8, "HSE06-D3(BJ)": 5.3, "rev-vdW-DF2": 5.9, "RPBE": null, "ωB97M-V": 3.5}, "spread_in_decades": 2.4}, {"celsius": 600, "log10_per_second": {"r²SCAN+rVV10": 7.2, "CCSD(T) on a cluster": 6.0, "HSE06-D3(BJ)": 7.1, "rev-vdW-DF2": 7.6, "RPBE": null, "ωB97M-V": 5.7}, "spread_in_decades": 1.9}, {"celsius": 800, "log10_per_second": {"r²SCAN+rVV10": 8.3, "CCSD(T) on a cluster": 7.3, "HSE06-D3(BJ)": 8.3, "rev-vdW-DF2": 8.6, "RPBE": null, "ωB97M-V": 7.1}, "spread_in_decades": 1.5}, {"celsius": 1000, "log10_per_second": {"r²SCAN+rVV10": 9.1, "CCSD(T) on a cluster": 8.2, "HSE06-D3(BJ)": 9.0, "rev-vdW-DF2": 9.4, "RPBE": null, "ωB97M-V": 8.1}, "spread_in_decades": 1.3}]}, {"of": "Backwards from the path's end over the saddle. The molecule can desorb instead, so this doesn't rank gases by how readily they react.", "rates": [{"celsius": 400, "log10_per_second": {"r²SCAN+rVV10": 7.9, "CCSD(T) on a cluster": 6.1, "HSE06-D3(BJ)": 7.2, "rev-vdW-DF2": 7.7, "RPBE": null, "ωB97M-V": 5.9}, "spread_in_decades": 2.0}, {"celsius": 600, "log10_per_second": {"r²SCAN+rVV10": 9.0, "CCSD(T) on a cluster": 7.6, "HSE06-D3(BJ)": 8.5, "rev-vdW-DF2": 8.9, "RPBE": null, "ωB97M-V": 7.5}, "spread_in_decades": 1.5}, {"celsius": 800, "log10_per_second": {"r²SCAN+rVV10": 9.7, "CCSD(T) on a cluster": null, "HSE06-D3(BJ)": 9.3, "rev-vdW-DF2": null, "RPBE": null, "ωB97M-V": 8.5}}, {"celsius": 1000, "log10_per_second": {"r²SCAN+rVV10": 10.2, "CCSD(T) on a cluster": null, "HSE06-D3(BJ)": 9.8, "rev-vdW-DF2": null, "RPBE": null, "ωB97M-V": null}}]}]}, "states": {"about": "All of these are r²SCAN+rVV10's, unless a key names another method. An atom's number is its place in the cell, and a bonded neighbour is any atom within about 1.3 times the sum of the covalent radii, which at a saddle can be a mere contact. Energies count from the surface before the step, with any arriving gas far away. An imaginary wavenumber is from DFT's curvature along a direction that the optimiser's model gave, so its size is a lower limit. Stiff vibrations are the harmonic ones above 1300 cm⁻¹, of the atoms around the reacting bonds alone. Bader's charges are left out where their basins were doubtful, and on a slab with covalent bonds between like atoms, where their signs can mislead. Löwdin's are on another scale, and are too positive by the electrons that their orbitals miss, as their mean shows. A slab's gap and edges are those of the whole thin slab at its k-points, surface states and underside included, so they aren't the material's own. Those points omit Γ, so they can overstate even the slab's gap, and serve only to compare states. Where a molecule has no bound empty level, its LUMO is a state of its box. The dipole is the whole cell's, and is positive where its positive end is on top.", "in_order": [{"state": "the surface before the step", "is": "a minimum", "lengths_Å": {"Ge11–H159": 1.54}, "stiff_vibrations_per_cm": [2064, 2160], "bonded_neighbours_Å": {"Ge11": "H159 1.54, Si23 2.39, Si27 2.39, Si12 2.45", "H159": "Ge11 1.54"}, "loewdin_charges_e": {"Ge11": 0.03, "H159": -0.01, "mean of all atoms": 0.04}, "gap_eV": {"r²SCAN+rVV10": 1.98, "HSE06-D3(BJ)": 2.44}, "band_edges_from_the_vacuum_eV": {"r²SCAN+rVV10": {"highest_filled": -5.37, "lowest_empty": -3.39}, "HSE06-D3(BJ)": {"highest_filled": -5.62, "lowest_empty": -3.18}}, "dipole_e_Å": 0.21}, {"state": "the arriving gas", "is": "a molecule of GaCl₃", "lengths_Å": {"Ga161–Cl162": 2.1}, "bonded_neighbours_Å": {"Ga161": "Cl162 2.10, Cl163 2.10, Cl164 2.10", "Cl162": "Ga161 2.10"}, "loewdin_charges_e": {"Ga161": 0.85, "Cl162": -0.21, "mean of all atoms": 0.05}, "homo_lumo_gap_eV": {"r²SCAN+rVV10": 5.66, "HSE06-D3(BJ)": 6.6}}, {"state": "the path's start", "is": "a minimum", "energy_eV": -0.72, "lengths_Å": {"Ga161–Ge11": 3.22, "Cl162–H159": 2.94, "Ge11–H159": 1.62, "Ga161–Cl162": 2.13}, "stiff_vibrations_per_cm": [1798, 2187], "bonded_neighbours_Å": {"Ge11": "H159 1.62, Si27 2.39, Si23 2.39, Si12 2.44", "H159": "Ge11 1.62, Ga161 1.79", "Ga161": "H159 1.79, Cl162 2.13, Cl164 2.14, Cl163 2.15", "Cl162": "Ga161 2.13"}, "loewdin_charges_e": {"Ge11": 0.13, "H159": -0.09, "Ga161": 0.74, "Cl162": -0.25, "mean of all atoms": 0.04}, "gap_eV": {"r²SCAN+rVV10": 1.97, "HSE06-D3(BJ)": 2.43}, "dipole_e_Å": -0.39, "other_bonds_since_the_reactants": "H159–Ga161 formed"}, {"state": "the saddle", "is": "a saddle", "energy_eV": 0.37, "lengths_Å": {"Ga161–Ge11": 2.54, "Cl162–H159": 1.62, "Ge11–H159": 1.92, "Ga161–Cl162": 2.38}, "angles_deg": {"H159–Ge11–Ga161": 48, "Cl162–Ga161–Ge11": 91, "Ge11–H159–Cl162": 168, "Ga161–Cl162–H159": 52}, "imaginary_wavenumber_per_cm": 780, "stiff_vibrations_per_cm": [2176], "bonded_neighbours_Å": {"Ge11": "H159 1.92, Si23 2.41, Si27 2.42, Si12 2.44, Ga161 2.54", "H159": "Cl162 1.62, Ga161 1.90, Ge11 1.92", "Ga161": "H159 1.90, Cl164 2.13, Cl163 2.14, Cl162 2.38, Ge11 2.54", "Cl162": "H159 1.62, Ga161 2.38"}, "loewdin_charges_e": {"Ge11": -0.15, "H159": 0.17, "Ga161": 0.63, "Cl162": -0.2, "mean of all atoms": 0.04}, "gap_eV": {"r²SCAN+rVV10": 1.98, "HSE06-D3(BJ)": 2.43}, "dipole_e_Å": -0.24}, {"state": "the path's end", "is": "a minimum", "energy_eV": -0.35, "lengths_Å": {"Ga161–Ge11": 2.4, "Cl162–H159": 1.31, "Ge11–H159": 3.75, "Ga161–Cl162": 2.66}, "stiff_vibrations_per_cm": [2168, 2480], "bonded_neighbours_Å": {"Ge11": "Si23 2.40, Si27 2.40, Si12 2.45, Ga161 2.40", "H159": "Cl162 1.31", "Ga161": "Cl164 2.15, Cl163 2.16, Cl162 2.66, Ge11 2.40", "Cl162": "H159 1.31, Ga161 2.66"}, "loewdin_charges_e": {"Ge11": -0.15, "H159": 0.26, "Ga161": 0.54, "Cl162": -0.04, "mean of all atoms": 0.04}, "gap_eV": {"r²SCAN+rVV10": 1.98, "HSE06-D3(BJ)": 2.43}, "dipole_e_Å": -0.29}, {"state": "the surface after the step", "is": "a minimum", "lengths_Å": {"Ga161–Ge11": 2.39}, "stiff_vibrations_per_cm": [2163], "bonded_neighbours_Å": {"Ge11": "Ga161 2.39, Si23 2.39, Si27 2.40, Si12 2.45", "Ga161": "Cl164 2.14, Cl163 2.15, Ge11 2.39"}, "loewdin_charges_e": {"Ge11": -0.15, "Ga161": 0.59, "mean of all atoms": 0.04}, "gap_eV": {"r²SCAN+rVV10": 1.98, "HSE06-D3(BJ)": 2.44}, "band_edges_from_the_vacuum_eV": {"r²SCAN+rVV10": {"highest_filled": -5.7, "lowest_empty": -3.72}, "HSE06-D3(BJ)": {"highest_filled": -5.95, "lowest_empty": -3.51}}, "dipole_e_Å": -0.22}, {"state": "the leaving gas", "is": "a molecule of HCl", "lengths_Å": {"Cl162–H159": 1.28}, "stiff_vibrations_per_cm": [2971], "bonded_neighbours_Å": {"H159": "Cl162 1.28", "Cl162": "H159 1.28"}, "loewdin_charges_e": {"H159": 0.28, "Cl162": -0.19, "mean of all atoms": 0.05}, "homo_lumo_gap_eV": {"r²SCAN+rVV10": 7.77, "HSE06-D3(BJ)": 8.29}}]}, "structures": {"about": "Positions in Å of the reacting groups and the atoms that hold them, with the vacuum along +z. The slab is periodic in its plane, so two bonded atoms may be printed a cell apart. The minima and saddles are r²SCAN+rVV10's.", "the path's start": "Ge11 8.46 7.70 14.88; Si12 10.90 7.69 14.99; Si23 7.78 5.70 13.78; Si27 7.78 9.68 13.73; H159 7.88 7.86 16.38; Ga161 7.49 6.92 17.86; Cl162 7.07 8.59 19.12; Cl163 5.80 5.77 17.20; Cl164 9.31 5.84 18.18", "the saddle": "Ge11 8.44 7.68 14.99; Si12 10.88 7.69 14.99; Si23 7.79 5.72 13.75; Si27 7.78 9.65 13.75; H159 7.65 8.60 16.48; Ga161 7.59 6.86 17.24; Cl162 7.02 9.08 17.90; Cl163 5.75 5.77 17.16; Cl164 9.17 6.10 18.46", "the path's end": "Ge11 8.42 7.67 15.01; Si12 10.86 7.68 14.99; Si23 7.80 5.73 13.75; Si27 7.80 9.62 13.75; H159 6.77 10.52 16.83; Ga161 7.50 7.57 17.23; Cl162 5.84 9.65 17.15; Cl163 5.94 6.13 17.64; Cl164 8.59 8.23 18.96"}, "run_times": ["relaxations with the learned potential PET-MAD and D3(BJ) (160 atoms): 20 s on 8 vCPUs (Intel Xeon).", "search for the step's paths with the learned potential PET-MAD and D3(BJ) (164 atoms): 2,173 s on 16 vCPUs (AMD EPYC).", "r²SCAN+rVV10 relaxation in our DFT code, with the learned potential PET-MAD choosing the steps, 4 runs (160 to 164 atoms): 55 to 171 s each on 16 vCPUs (AMD EPYC, AMD EPYC 9755, Intel Xeon).", "r²SCAN+rVV10 single point in our DFT code, with a search for lower electronic states, 7 runs (160 to 164 atoms): 106 to 372 s each on 16 vCPUs (AMD EPYC, AMD EPYC 9755, Intel Xeon, Intel Xeon 6975P-C).", "r²SCAN+rVV10 relaxation of a molecule in our DFT code, with the learned potential PET-MAD choosing the steps, 2 runs (2 to 4 atoms): 15 to 19 s each on 8 vCPUs (AMD EPYC, AMD EPYC 9755).", "r²SCAN+rVV10 single point of a molecule in our DFT code, with a search for lower electronic states, 2 runs (2 to 4 atoms): 17 to 19 s each on 8 vCPUs (AMD EPYC, AMD EPYC 9755).", "r²SCAN+rVV10 search for saddles and their ends in our DFT code, with the learned potential PET-MAD choosing the steps (164 atoms): 928 s on 16 vCPUs (Intel Xeon).", "rev-vdW-DF2 single point of a molecule in our DFT code, with a search for lower electronic states, 2 runs (2 to 4 atoms): 13 to 33 s each on 8 vCPUs (AMD EPYC, Intel Xeon).", "RPBE single point of a molecule in our DFT code, with a search for lower electronic states, 2 runs (2 to 4 atoms): 8 to 10 s each on 8 vCPUs (AMD EPYC, AMD EPYC 9755).", "HSE06-D3(BJ) single point of a molecule in our DFT code, with a search for lower electronic states, 2 runs (2 to 4 atoms): 15 to 18 s each on 8 vCPUs (AMD EPYC, AMD EPYC 9755).", "ωB97M-V single point of a molecule in our DFT code, with a search for lower electronic states, 2 runs (2 to 4 atoms): 29 to 54 s each on 8 vCPUs (AMD EPYC, AMD EPYC 9755).", "rev-vdW-DF2 single point in our DFT code, with a search for lower electronic states (160 atoms): 77 s on 16 vCPUs (AMD EPYC).", "RPBE single point in our DFT code, with a search for lower electronic states (160 atoms): 61 s on 16 vCPUs (AMD EPYC).", "HSE06-D3(BJ) single point in our DFT code, with a search for lower electronic states (160 atoms): 28 s on one H200.", "ωB97M-V single point in our DFT code, with a search for lower electronic states (160 atoms): 63 s on one H200.", "rev-vdW-DF2 single points on 4 structures in our DFT code, with a search for lower electronic states (164 atoms): 336 s on 16 vCPUs (AMD EPYC).", "RPBE single points on 4 structures in our DFT code, with a search for lower electronic states (164 atoms): 704 s on 16 vCPUs (Intel Xeon).", "HSE06-D3(BJ) single points on 4 structures in our DFT code, with a search for lower electronic states (164 atoms): 2,750 s on 16 vCPUs (AMD EPYC).", "a run of our DFT code that needed more memory (162 atoms): 1,383 s on 16 vCPUs (Intel Xeon).", "ωB97M-V single points on 4 structures in our DFT code, with a search for lower electronic states (164 atoms): 7,800 s on 32 vCPUs (Intel Xeon).", "r²SCAN+rVV10 force constants by finite differences in our DFT code, 5 runs (160 to 164 atoms): 520 to 1,876 s each on 16 vCPUs (AMD EPYC, AMD EPYC 9755, Intel Xeon).", "r²SCAN+rVV10 force constants by finite differences in our DFT code, 2 runs (2 to 4 atoms): 50 to 77 s each on 8 vCPUs (AMD EPYC, Intel Xeon).", "single points of a molecule or a capped cluster in HSE06-D3(BJ), ωB97M-V, r²SCAN+rVV10, in a triple-zeta basis, in our DFT code, 7 runs (2 to 18 atoms): 8 to 64 s each on 8 vCPUs (AMD EPYC, Intel Xeon).", "CCSD(T) of a molecule or a capped cluster in a triple-zeta basis, with MP2 in a quadruple-zeta one, in our DFT code, 3 runs (2 to 14 atoms): 8 to 51 s each on 8 vCPUs (AMD EPYC, Intel Xeon).", "CCSD(T) of a molecule or a capped cluster in a triple-zeta basis, with MP2 in a quadruple-zeta one, in our DFT code, 3 runs (18 atoms): 79 to 94 s each on 32 vCPUs (Intel Xeon).", "CCSD(T) of a molecule or a capped cluster in a triple-zeta basis, with MP2 in a quadruple-zeta one, in our DFT code (16 atoms): 81 s on 16 vCPUs (Intel Xeon)."]}